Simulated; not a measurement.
{"formula": "BaRu2B2", "space_group": "I4/mmm", "property": "Mössbauer parameters", "of": {"nucleus": "99Ru"}, "method": {"name": "r²SCAN", "program": "dft", "known_error": "In our tests its isomer shifts missed 11 measured ones by 0.06 mm/s on average, of a range of 1.9."}, "notes": ["The parameters are for atoms at rest. Velocities are for the γ ray of 89.4 keV. The coupling is eQVzz, for the excited level's tabulated quadrupole moment Q of +231 mb (Stone, IAEA, INDC(NDS)-0833, 2021).", "The isomer shift is against Ru metal, from the density at the nucleus by a straight line that is fitted to the measured shifts of 11 sites. Four of those are complex ions, which we calculated in salts of our own choice. We haven't compared this nucleus's calculated couplings with measured ones."], "structure": {"cell": {"a": 4.039, "c": 11.083}, "sites": [["Ba", "2a", 0, 0, 0], ["Ru", "4d", 0, 0.5, 0.25], ["B", "4e", 0, 0, 0.3001]], "relaxed_in": "r²SCAN", "starting_structure": "a calculated one, made by putting other elements into a structure from the Materials Project or the Crystallography Open Database and relaxing it with the learned potential PET-OMat"}, "values": {"sites": {"Ru": {"isomer_shift_mm_per_s": -0.12, "quadrupole_coupling_mm_per_s": 1.29, "Vzz_1e21_V_per_m2": 16.7, "asymmetry": 0, "Vzz_axis": "along c"}}}, "ground_state": {"method": "r²SCAN", "program": "dft", "energy_above_hull_meV_per_atom": 0, "magnetic_order": "none"}, "notes_on_the_results": {"notes": ["By Löwdin's projections, Ru's d orbitals hold 7.28 electrons, and dxy + dx²−y² − (dxz + dyz)/2 − dz² is −0.34, with z along the axis of Vzz. These counts move charge from anions to cations, so they compare only between sites with like neighbours, and to about 0.03 electron. A positive imbalance makes Vzz more positive, but uneven p orbitals, which aren't counted, often outweigh it."]}, "run_times": {"this_property": ["r²SCAN single point with electric field gradients, 2 runs (5 atoms): 15 s (2,048 k-points) and 19 s (4,608 k-points) on 4 vCPUs (AMD EPYC).", "r²SCAN single point (5 atoms, 972 k-points): 9 s on 4 vCPUs (AMD EPYC).", "Together these used 2.9 vCPU-minutes."]}}